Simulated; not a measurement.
{"material": "GaN with Be on 4.17% of the cation sites and Sn on 4.17% of the cation sites, stress-free", "wanted": "its permittivity, stiffness and piezoelectric constants", "series": ["GaN with 2 Be on cation sites and 2 X on cation sites, in a cell of 48 formula units, stress-free: the element X changes", "GaN with 2 X on cation sites and 2 Sn on cation sites, in a cell of 48 formula units, stress-free: the element X changes", "GaN with n Be on cation sites and n Sn on cation sites, in a cell of 48 formula units, stress-free: the number n changes"], "method": "Plane-wave PAW DFT in our DFT code, at 0 K, in a neutral periodic cell of 48 formula units, Ga44Be2Sn2N48, with a smooth cutoff centred at 570 eV (510 in HSE06). Structures were searched with the learned potential PET-MAD, and relaxed on the forces of r²SCAN+rVV10. The cations are in one fixed quasi-random arrangement. The cell's a and c are relaxed, and it keeps its hexagonal shape. Values in r²SCAN, PBEsol, LDA and HSE06 are each relaxed again in that functional, on its own lattice. Gaps are between the last filled and the first empty level on four k-points that include Γ, after a search for lower electronic states. Optical permittivities and Born charges are by perturbation theory, on k-points that our DFT code refines. The ions' harmonic response, the stiffness and the Berry phases are by finite differences on a shifted 2×2×2 k-mesh, and in HSE06 on those four points.", "definitions": "Permittivities are relative and at fixed strain, stiffnesses are at fixed field, and piezoelectric constants are the proper ones. All are those of one domain, with no part from moving walls, hopping defects or a change of phase. Axis 3 is c, from a cation to the anion that it bonds along c, and the tensors are averaged about it. d33f = e33/C33 and e31f = e31 − e33·C13/C33 are a clamped film's, kt² = e33²/(e33² + ε₀·ε33·C33), and the sound speed is the longitudinal one at open circuit. The effective polar frequency is that at which one vibration with all the Born charges' strength would give the ions' part of the permittivity. The shifts are means along axis 3, for a field or a strain along it, and linearity is tested only there. Coordinations are Hoppe's effective ones.", "known_errors": ["Mean errors of r²SCAN+rVV10 against measurements at room temperature, with marks that were set beforehand: undoped wurtzites' stiffness, 5% on 15 values (mark 10%); undoped wurtzites' piezoelectric constants, 17% on 6 values (mark 20%); undoped wurtzites' static permittivity, 8% on 5 values (mark 15%); d33 in wurtzite alloys other than AlScN, 57% on 4 values (mark 30%), which misses; their gain in d33, 37% on 6 changes with doping (mark 50%); wurtzites' optical permittivity, 12% on 11 values (mark 10%) and 37% on 5 changes with doping (mark 50%), which misses.", "For GaN alone, the sizes were off by these amounts: static permittivity +0 to +1% (2 values); stiffness −2 to +5% (5 values); optical permittivity +1% (1 value).", "Most alloys' measured values are films' or resonators', and laboratories differ by up to about half, so that error may not all be the method's. Strained films, GaN's piezoelectric constants and hosts other than AlN, GaN and ZnO weren't checked against measurements.", "Against denser k-meshes, in three alloys, the semilocal permittivities, stiffnesses and e33 moved by 0.2% at most, and the shears' e by under 2%.", "In 8 polar cells VASP, along our DFT code's patterns of shifts, differed on average by 12.6% in the ions' part of ε33, 1.2% in e33 and 0.3% in C33.", "In 12 nitride alloys, the standard deviation between two or three quasi-random arrangements was 0 to 8% in e33, 1 to 12% in d33f and 0 to 5% in ε33."], "phases": {"wurtzite": {"static_permittivity_33": {"r²SCAN+rVV10": 10.82, "r²SCAN": 10.91, "PBEsol": 11.49, "LDA": 11.0, "HSE06": 10.53}, "static_permittivity_11": {"r²SCAN+rVV10": 9.78, "r²SCAN": 9.85, "PBEsol": 10.37, "LDA": 9.96, "HSE06": 9.49}, "optical_permittivity_33": {"r²SCAN+rVV10": 5.63, "r²SCAN": 5.62, "PBEsol": 6.14, "LDA": 5.93, "HSE06": 5.29}, "optical_permittivity_11": {"r²SCAN+rVV10": 5.45, "r²SCAN": 5.45, "PBEsol": 5.94, "LDA": 5.74, "HSE06": 5.14}, "e33_C_per_m2": {"r²SCAN+rVV10": 0.8, "r²SCAN": 0.73, "PBEsol": 0.76, "LDA": 0.82, "HSE06": 0.77}, "e31_C_per_m2": {"r²SCAN+rVV10": -0.44, "r²SCAN": -0.4, "PBEsol": -0.43, "LDA": -0.47, "HSE06": -0.41}, "e15_C_per_m2": {"r²SCAN+rVV10": -0.3, "r²SCAN": -0.27, "PBEsol": -0.29, "LDA": -0.32, "HSE06": -0.28}, "d33_pm_per_V": {"r²SCAN+rVV10": 2.7, "r²SCAN": 2.5, "PBEsol": 2.8, "LDA": 2.8, "HSE06": 2.6}, "d31_pm_per_V": {"r²SCAN+rVV10": -1.4, "r²SCAN": -1.3, "PBEsol": -1.5, "LDA": -1.5, "HSE06": -1.4}, "d15_pm_per_V": {"r²SCAN+rVV10": -3.2, "r²SCAN": -2.8, "PBEsol": -3.2, "LDA": -3.4, "HSE06": -2.9}, "d33f_pm_per_V": {"r²SCAN+rVV10": 2.02, "r²SCAN": 1.87, "PBEsol": 2.03, "LDA": 2.06, "HSE06": 1.97}, "e31f_C_per_m2": {"r²SCAN+rVV10": -0.63, "r²SCAN": -0.58, "PBEsol": -0.62, "LDA": -0.67, "HSE06": -0.6}, "thickness_coupling_kt2_percent": {"r²SCAN+rVV10": 1.6, "r²SCAN": 1.4, "PBEsol": 1.5, "LDA": 1.7, "HSE06": 1.6}, "C33_GPa": {"r²SCAN+rVV10": 395, "r²SCAN": 390, "PBEsol": 374, "LDA": 400, "HSE06": 393}, "C11_GPa": {"r²SCAN+rVV10": 358, "r²SCAN": 355, "PBEsol": 338, "LDA": 359, "HSE06": 361}, "C12_GPa": {"r²SCAN+rVV10": 133, "r²SCAN": 129, "PBEsol": 125, "LDA": 135, "HSE06": 131}, "C13_GPa": {"r²SCAN+rVV10": 97, "r²SCAN": 94, "PBEsol": 92, "LDA": 99, "HSE06": 96}, "C44_GPa": {"r²SCAN+rVV10": 95, "r²SCAN": 96, "PBEsol": 90, "LDA": 95, "HSE06": 99}, "sound_speed_along_c_km_per_s": {"r²SCAN+rVV10": 8.1, "r²SCAN": 8.07, "PBEsol": 7.9, "LDA": 8.07, "HSE06": 8.1}, "gap_eV": {"r²SCAN+rVV10": 2.15, "r²SCAN": 2.15, "PBEsol": 1.69, "LDA": 1.89, "HSE06": 3.01}, "lattice_constants_A": {"r²SCAN+rVV10": [3.176, 5.171], "r²SCAN": [3.183, 5.182], "PBEsol": [3.181, 5.182], "LDA": [3.152, 5.137], "HSE06": [3.183, 5.173]}, "what_explains_them_in_r²SCAN+rVV10": {"c_over_a": 1.628, "mean_u": 0.3768, "least_and_most_buckling_of_a_column_A": [0.57, 0.72], "volume_per_cation_site_A3": 22.59, "density_g_per_cm3": 6.12, "by_element": {"Ga": {"coordination": 4.0, "bond_A": 1.944, "bader_charge_e": 1.66, "born_charge_11_33_e": [2.63, 2.77], "shift_against_N_pm_per_MV_per_cm": 0.23, "shift_against_N_pm_per_percent_of_strain": 0.84}, "Be": {"coordination": 4.0, "bond_A": 1.82, "bader_charge_e": 1.73, "born_charge_11_33_e": [1.88, 1.92], "shift_against_N_pm_per_MV_per_cm": 0.25, "shift_against_N_pm_per_percent_of_strain": -0.02}, "Sn": {"coordination": 4.0, "bond_A": 2.045, "bader_charge_e": 2.04, "born_charge_11_33_e": [3.23, 3.39], "shift_against_N_pm_per_MV_per_cm": 0.28, "shift_against_N_pm_per_percent_of_strain": 1.24}, "N": {"coordination": 4.0, "bond_A": 1.942, "bader_charge_e": -1.68, "born_charge_11_33_e": [-2.63, -2.76]}}, "effective_polar_frequency_11_33_per_cm": [552, 530], "ions'_part_of_the_permittivity_33": {"linear": 5.19, "between fields of ±1 MV/cm": 5.19}, "with_the_ions_clamped": {"e33_C_per_m2": -0.85, "C33_GPa": 462}, "ions'_part_of_e33_C_per_m2": {"linear": 1.64, "between strains of ±0.5%": 1.64}}}}, "changes": {"from": "GaN, stress-free", "the wurtzite phase's static permittivity along c": {"r²SCAN+rVV10": 0.28, "r²SCAN": 0.28, "PBEsol": 0.3, "LDA": 0.3, "HSE06": 0.25, "methods_agree_on_the_sign": "yes"}, "the wurtzite phase's e33, in C/m²": {"r²SCAN+rVV10": 0.01, "r²SCAN": 0.0, "PBEsol": 0.01, "LDA": 0.01, "HSE06": 0.0, "methods_agree_on_the_sign": "too close to tell"}, "the wurtzite phase's d33 with its plane clamped, in pm/V": {"r²SCAN+rVV10": 0.06, "r²SCAN": 0.05, "PBEsol": 0.07, "LDA": 0.08, "HSE06": 0.05, "methods_agree_on_the_sign": "too close to tell"}, "the wurtzite phase's thickness coupling kt², in %": {"r²SCAN+rVV10": 0.0, "r²SCAN": 0.0, "PBEsol": 0.0, "LDA": 0.0, "HSE06": 0.0, "methods_agree_on_the_sign": "too close to tell"}, "the wurtzite phase's C33, in GPa": {"r²SCAN+rVV10": -9, "r²SCAN": -9, "PBEsol": -8, "LDA": -9, "HSE06": -8, "methods_agree_on_the_sign": "yes"}}, "r²SCAN+rVV10_structure_of_the_wurtzite_phase": {"cell_A": [[9.528, 0.0, 0.0], [0.0, 11.002, 0.0], [0.0, 0.0, 10.342]], "fractional_positions": {"Ga": "0.0014 0.9998 0.9990; 0.1679 0.2482 0.9993; 0.0009 0.1660 0.2497; 0.1660 0.4148 0.2459; 0.0042 0.9995 0.5000; 0.1684 0.2411 0.5004; 0.9999 0.1662 0.7496; 0.1675 0.4143 0.7535; 0.9996 0.5000 0.9997; 0.1663 0.7521 0.9991; 0.0045 0.6669 0.2515; 0.1692 0.9195 0.2553; 0.9977 0.5000 0.5018; 0.1672 0.7585 0.5010; 0.0012 0.6667 0.7498; 0.1715 0.9198 0.7454; 0.3328 0.0013 0.9985; 0.4986 0.2508 0.9945; 0.3333 0.1644 0.2549; 0.4987 0.4103 0.2456; 0.4988 0.2427 0.5053; 0.3365 0.1673 0.7450; 0.3368 0.4977 0.9955; 0.4984 0.7534 0.9948; 0.3293 0.6676 0.2461; 0.4956 0.9233 0.2557; 0.4968 0.7604 0.5043; 0.3344 0.6660 0.7534; 0.4963 0.9214 0.7456; 0.6656 0.0007 0.9992; 0.8334 0.2491 0.9989; 0.6659 0.1663 0.2495; 0.8356 0.4127 0.2504; 0.6631 0.0005 0.5002; 0.8335 0.2485 0.5006; 0.6632 0.1710 0.7491; 0.8298 0.4161 0.7497; 0.6634 0.4957 0.9902; 0.8350 0.7511 0.9948; 0.8352 0.9212 0.2512; 0.6676 0.4951 0.5099; 0.8358 0.7519 0.5045; 0.6637 0.6628 0.7501; 0.8321 0.9184 0.7496", "Be": "0.3332 0.0021 0.5018; 0.5018 0.4130 0.7545", "Sn": "0.3359 0.4978 0.5058; 0.6659 0.6658 0.2498", "N": "0.0019 0.0000 0.1880; 0.1677 0.2489 0.1882; 0.9988 0.1658 0.4374; 0.1607 0.4114 0.4358; 0.9997 0.9994 0.6882; 0.1659 0.2500 0.6880; 0.0002 0.1664 0.9382; 0.1661 0.4162 0.9410; 0.9992 0.5007 0.1890; 0.1661 0.7525 0.1882; 0.0016 0.6676 0.4397; 0.1764 0.9234 0.4423; 0.0005 0.4995 0.6893; 0.1683 0.7493 0.6886; 0.0010 0.6665 0.9382; 0.1673 0.9171 0.9356; 0.3321 0.0010 0.1858; 0.4986 0.2467 0.1852; 0.3344 0.1575 0.4423; 0.5079 0.4106 0.4336; 0.3337 0.0024 0.6765; 0.4998 0.2608 0.6918; 0.3327 0.1661 0.9351; 0.4992 0.4150 0.9282; 0.3344 0.4998 0.1882; 0.4927 0.7561 0.1855; 0.3340 0.6728 0.4356; 0.4909 0.9237 0.4423; 0.3422 0.4951 0.7025; 0.4992 0.7509 0.6907; 0.3326 0.6669 0.9407; 0.4994 0.9186 0.9356; 0.6660 0.9990 0.1886; 0.8338 0.2484 0.1878; 0.6674 0.1666 0.4376; 0.8326 0.4170 0.4387; 0.6664 0.0023 0.6883; 0.8337 0.2499 0.6881; 0.6669 0.1667 0.9380; 0.8345 0.4160 0.9380; 0.6668 0.4914 0.1827; 0.8410 0.7538 0.1856; 0.6645 0.6662 0.4485; 0.8331 0.9164 0.4391; 0.6565 0.4944 0.6952; 0.8321 0.7492 0.6913; 0.6661 0.6667 0.9410; 0.8332 0.9176 0.9383"}}, "run_times": ["one phase's search with PET-MAD, and its r²SCAN+rVV10 relaxations in our DFT code, 2 runs (96 atoms): 110 to 189 s each on 8 vCPUs (Intel Xeon).", "r²SCAN+rVV10 relaxations and responses to fields and strains, for 1 phase, in our DFT code (96 atoms): 3,345 s on 16 vCPUs (AMD EPYC).", "the phases relaxed again in r²SCAN, in our DFT code, with steps from PET-MAD (96 atoms): 97 s on 8 vCPUs (Intel Xeon).", "r²SCAN relaxations and responses to fields and strains, for 1 phase, in our DFT code (96 atoms): 2,683 s on 16 vCPUs (AMD EPYC).", "the phases relaxed again in PBEsol, in our DFT code, with steps from PET-MAD (96 atoms): 35 s on 8 vCPUs (Intel Xeon).", "PBEsol relaxations and responses to fields and strains, for 1 phase, in our DFT code (96 atoms): 3,356 s on 16 vCPUs (AMD EPYC).", "the phases relaxed again in LDA, in our DFT code, with steps from PET-MAD (96 atoms): 248 s on 8 vCPUs (Intel Xeon).", "LDA relaxations and responses to fields and strains, for 1 phase, in our DFT code (96 atoms): 2,448 s on 16 vCPUs (AMD EPYC).", "HSE06 relaxations and responses to fields and strains, for 1 phase, in our DFT code (96 atoms): 9,379 s on 16 vCPUs (Intel Xeon)."]}